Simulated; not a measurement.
{"material": "amorphous Si₈₈La₁₂ oxide", "family": "silicate glasses and oxynitrides", "design": {"base": "Si", "second": "La", "second_percent": 12, "third": null, "third_percent": 0, "fourth": null, "fourth_percent": 0, "nitrogen": 0}, "nominal_atomic_percent": {"La": 4.08, "O": 65.99, "Si": 29.93}, "method": "The learned potential PET-MAD-S 1.6 cooled 6 melts of about 100 atoms (starting temperature 4000 to 4500 K) at 88 to 99 K/ps, with its pressure corrected to DFT's, to 45% of their starting temperature, and then to 300 K in a few ps. r²SCAN+rVV10 then relaxed each glass's atoms and volume at 0 K. Springs kept the hot anions from pairing. So fast a quench leaves more disorder than a real glass has, and the composition may really crystallise or unmix. VASP then calculated the cells in r²SCAN+rVV10 at one k-point, without spin. A cell counts as relaxed if no force is over 0.15 eV/Å. A learned potential proposes how the ions follow a strain or a field, and directions in which it slides are pinned. That can leave one cell's modulus a fifth too high. The moduli are Voigt's averages, an upper bound. Neighbours are counted within 1.32 times the cation's usual distance to its three nearest anions, and their means are over the cations. The mean bond length averages each kind of bond's median. The formation energy is from the elements' crystals and molecules, whose runs had their own cutoff and k-meshes, with no correction. ε∞ and the Born charges are plain r²SCAN's. The spectrum is VASP's r²SCAN+U, with a U of 3 eV on La's 4f shell, in Dudarev's form. It is of independent electrons on a 2×2×2 mesh, with the empty bands raised by HSE06's shift from r²SCAN+U's levels. Tauc's line is fitted where α is 30,000 to 200,000 per cm, and no gap is given where it ends well below the cells' lowest transitions. The index is at 633 nm, from ε∞ in a finite field, with that spectrum's dispersion.", "check_against_measurements": {"summary": "Against measurements on dense films and bulk glasses of oxides and oxynitrides, this method's mean error, and its root-mean-square error in a change, were: density 1% low and 5% (45 cases); Young's modulus 18% low and 21% (29 cases); index 1% high and 3% (34 cases); dielectric constant κ 3% low and 37% (76 cases); Tauc gap 13% low and 23% (31 cases, and 1 with no value). Over amorphous materials of all sorts, they were 1% high and 2% for 50 bond lengths, and 1% high and 13% for 53 coordination numbers. No formation energy or thermal conductivity was compared. Those cases had no U on La, so the Tauc gap and the index with it haven't been compared with measurements.", "properties": {"density": {"bar": "met", "least_change_taken_as_resolved": "12%"}, "Young's modulus": {"bar": "missed, with an error in a change of 21% (23% among films), against a bar of 11% and 64% for predicting no change", "least_change_taken_as_resolved": "26%"}, "refractive index": {"bar": "missed, with an error in a change of 4.1% among films, against a bar of 3.5% and 19% for predicting no change", "least_change_taken_as_resolved": "7%"}, "dielectric constant κ": {"bar": "missed, with an error in a change of 37% (45% among films), against a bar of 15% and 90% for predicting no change", "least_change_taken_as_resolved": "45%"}, "Tauc gap": {"bar": "missed, with an error in a change of 23%, against a bar of 9% and 39% for predicting no change", "least_change_taken_as_resolved": "26%"}, "mean bond length": {"bar": "missed, with an error in a change of 2.7% among films, against a bar of 2% and 22% for predicting no change", "least_change_taken_as_resolved": "4%"}, "mean coordination number": {"bar": "missed, with an error in a change of 13% (15% among films), against a bar of 10% and 69% for predicting no change", "least_change_taken_as_resolved": "17%"}}}, "density_g_per_cm3": {"mean": 2.807, "standard_error": 0.029, "cells": 6}, "youngs_modulus_gpa": {"mean": 66.198, "standard_error": 2.52, "cells": 6}, "refractive_index": {"mean": 1.552, "standard_error": 0.009, "cells": 4}, "static_dielectric_constant": {"mean": 6.304, "standard_error": 0.637, "cells": 4}, "tauc_gap_ev": {"mean": 6.78, "standard_error": 0.078, "cells": 4}, "mean_coordination": {"mean": 4.216, "standard_error": 0.025, "cells": 6}, "mean_bond_length_angstrom": {"mean": 1.76, "standard_error": 0.007, "cells": 6}, "formation_energy_ev_per_atom": {"mean": -3.064, "standard_error": 0.007, "cells": 6}, "reuss_lower_bound_on_youngs_modulus_gpa": 58.926, "neighbours": {"La": {"O": {"number": 5.833, "median_distance_angstrom": 2.48}}, "O": {"La": {"number": 0.354, "median_distance_angstrom": 2.48}, "Si": {"number": 1.818, "median_distance_angstrom": 1.62}}, "Si": {"O": {"number": 4.0, "median_distance_angstrom": 1.62}}}, "spectrum": {"note": "Near and below the gap it includes the defect states that so fast a quench leaves.", "photon_energy_ev": [5.8, 6.3, 6.8, 7.3, 7.8, 8.3, 8.8, 9.3, 9.8], "epsilon_2": [0.0, 0.011, 0.049, 0.112, 0.338, 0.652, 0.979, 1.206, 1.372]}, "notes_on_the_results": {"remarks": ["HSE06's highest filled and lowest empty levels at Γ, which may be a defect's, lie 6.41, 6.07, 5.99, 5.96 eV apart in the cells. It puts the six levels on each side of the gap 1.19 eV further apart, on average, than r²SCAN+U does.", "Tauc's line is fitted to the cells' mean r²SCAN+U spectrum of independent electrons, raised by that much, where α is 30,000 to 200,000 cm⁻¹. α first reaches 10,000 cm⁻¹ at 6.85 eV and 100,000 cm⁻¹ at 8.00 eV.", "The cells' own indices are 1.524, 1.566, 1.561, 1.557, and those cells' mean density is 2.819 g/cm³."]}, "run_times": ["melt and quench on the learned potential PET-MAD-S 1.6 (with VASP's single points, to correct its pressure), 5 runs (100 atoms): 4,384 to 6,954 s each on 4 vCPUs (AMD EPYC, Intel Xeon).", "r²SCAN+rVV10 relaxation in VASP, 6 runs (100 atoms): 268 to 1,398 s each on 16 vCPUs (AMD EPYC, Intel Xeon).", "r²SCAN response to a field in VASP, 4 runs (100 atoms): 1,085 to 1,683 s each on 16 vCPUs (AMD EPYC, Intel Xeon).", "r²SCAN+rVV10 force constants in VASP, 4 runs (100 atoms): 487 to 1,025 s each on 16 vCPUs (AMD EPYC, Intel Xeon).", "r²SCAN+rVV10 elastic constants in VASP, 6 runs (100 atoms): 761 to 1,522 s each on 16 vCPUs (AMD EPYC, Intel Xeon).", "HSE06 levels in VASP, 4 runs (100 atoms): 164 to 402 s each on 16 vCPUs (AMD EPYC).", "r²SCAN response to a field in VASP (again, by damped steps, as the Born charges had missed their sum rule) (100 atoms): 2,065 s on 16 vCPUs (AMD EPYC).", "melt and quench on the learned potential PET-MAD-S 1.6 (100 atoms): 3,205 s on 4 vCPUs (Intel Xeon).", "r²SCAN+U levels in VASP, 4 runs (100 atoms): 144 to 193 s each on 4 vCPUs (AMD EPYC, Intel Xeon).", "r²SCAN+U optical spectrum in VASP, 4 runs (100 atoms): 493 to 739 s each on 16 vCPUs (AMD EPYC, Intel Xeon)."]}